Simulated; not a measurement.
{"formula": "CuCo5O8", "space_group": "R-3m", "property": "magnetic ground state among collinear orders", "method": {"name": "r²SCAN+U (U = 2.3 eV on Co)", "program": "dft", "known_error": "On oxides and halides with a U in our tests, it told rightly whether a magnet has a net moment or is an antiferromagnet in 158 of 184, missed measured ordered moments by 0.3 μB on average, and gave an order to 10 of 11 that really have none. Its competing phases and elements may have used any of our builds. Put on one zero, their energies agreed within 0.13 meV per atom in nine of ten, but about one magnetic run in fifty ended in another state."}, "notes": ["The moments are spins alone, and a site's is that within a sphere whose radius is about 0.4 of its atom's shortest bond.", "A label such as Co1 counts that element's sites, in the structure's order.", "r²SCAN binds monovalent Cu in oxides too weakly against divalent Cu and the metal, by about 0.1 eV for each Cu atom in our test against measurement. So it makes Cu₂O unstable against CuO and Cu, though the real one is stable."], "caution": "Some of these results are doubtful; see the notes after them.", "values": {"magnetic_order": "antiferromagnetic", "kind_of_order_is_decided_in_this_method": true, "net_moment_μB_per_formula_unit": 0.0, "site_moments_μB": {"Cu": [0.96, -0.96], "Co1": [2.42, -2.42], "O1": [0.03, -0.03], "O2": [0.1, -0.1]}, "list_of_orders": [{"order": "the ground state's order (spins opposed in all of the Co1–Cu pairs at 3.36 Å, none of the Co1–Co1 pairs at 3.51 Å and all at 3.55 Å)", "energy_meV_per_magnetic_atom": -54}, {"order": "spins opposed in 3/4 of the Co1–Cu pairs at 3.36 Å, half of the Co1–Co1 pairs at 3.51 Å and half at 3.55 Å", "energy_meV_per_magnetic_atom": -49}, {"order": "spins opposed in 2/3 of the Co1–Cu pairs at 3.36 Å, 2/3 of the Co1–Co1 pairs at 3.51 Å and none at 3.55 Å", "energy_meV_per_magnetic_atom": -46}, {"order": "parallel spins", "energy_meV_per_magnetic_atom": 0}]}, "structure": {"cell": {"a": 5.727, "c": 14.156}, "sites": [["Cu", "3a", 0, 0, 0], ["Co", "6c", 0, 0, 0.3753], ["Co", "9d", 0.5, 0, 0.5], ["O", "6c", 0, 0, 0.2364], ["O", "18h", 0.1509, 0.8491, 0.0909]], "relaxed_in": "r²SCAN+U (U = 2.3 eV on Co)", "starting_structure": "a calculated one from the Materials Project"}, "ground_state": {"method": "r²SCAN+U", "program": "dft", "energy_above_hull_meV_per_atom": 8}, "notes_on_the_results": {"notes": ["By their coarse meshes of k-points, the list's energies can be several meV off.", "The crystal's relaxation began in space group C2/m with 28 atoms in the primitive cell, and ended within 0.03 Å of the higher symmetry of space group R-3m.", "One compound that might be among its lowest competing phases, Cu₅Co₁₉O₃₂ (structure by analogy, space group R3m, with 56 atoms in its primitive cell), went uncalculated, so the energy above the hull may be too low.", "Spins are opposed in all of the Co1–Cu pairs at 3.36 Å and in none of the Co1–Co1 pairs at 3.51 Å.", "This is the lowest state found from 25 collinear starts. The list's distances and energies, per magnetic atom, are from rougher runs with fewer k-points, on the structure relaxed from parallel spins. With the two compared states relaxed and with the full k-points, this state lies 55 meV per magnetic atom below parallel spins. The list leaves out further states, from −46 up. The atoms that count as magnetic here are all of the Cu and 2/5 of the Co.", "The electrons with a U may settle in several states, and this is the lowest that a search found in this cell. A run that starts from free atoms' orbitals, with high parallel spins, ends instead in a metal. That lies 186 meV per atom above the lowest state that a search of the orbitals finds, with both on a starting guess that a learned potential had relaxed and DFT hadn't.", "The crystal has moments on Cu, which has no U, and in our tests on such compounds the gap in r²SCAN+U was typically a third of HSE06's."]}}